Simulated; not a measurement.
{"title": "On CuCl₂(001), one Cu atom takes 1 NMe₂ in exchange for the surface's halide", "sort": "ligand exchange", "process": "A model of a step in thermal atomic layer etching. Materials and reagents are varied systematically, so this pair needn't be a known or workable etch.", "surface": "CuCl₂(001). The reacting atom is one of the top Cu atoms, chosen for its low coordination. It starts with 4 Cl as neighbours, of which no Cl is terminal.", "notation": "Each energy is that of its equation's right side less the left, so it's negative where energy is released. What isn't in square brackets is a gas. NMe₂ is dimethylamide.", "series": [{"series": "On chlorides, heavier halides and chlorinated surfaces, a metal atom takes 1 NMe₂ in exchange for the surface's halide", "what_changes": "the surface", "here": "CuCl₂(001)"}, {"series": "On CuCl₂(001), one Cu atom takes 1 of an anionic ligand in exchange for the surface's halide", "what_changes": "the ligand", "here": "NMe₂"}, {"series": "On CuCl₂(001), one Cu atom takes one NMe₂ after another", "what_changes": "their number", "here": 1}], "method": {"slab": "The slab was cut from the crystal, at r²SCAN+rVV10's lattice, as a stoichiometric and nonpolar one whose ending the learned potential PET-MAD chose. Both its sides were relaxed in r²SCAN+rVV10 before its lowest atoms were held. Its ions start in high spin, all parallel. The searches for lower electronic states keep that order, and no Hubbard U is used. For this record DFT relaxed all but the 30 held atoms of the slab's 90 (Cu₃₀Cl₆₀), in a periodic cell of 13.04 by 13.04 Å at 101° (1.67 nm²) that is 27.5 Å high.", "dft": "Plane-wave PAW DFT in our DFT code, with a cutoff of 570 eV (around which the plane waves fade out), the Γ point alone, Gaussian smearing of 0.02 eV and a dipole correction. Each gas is one molecule in a box, at the same cutoff. Structures were converged on r²SCAN+rVV10's own forces, to 0.03 eV/Å unless a doubt says otherwise, by our optimiser, in which a learned potential only chooses the next point. Each energy is then a single point with a search for lower electronic states, magnetic ones included. The values in HSE06-D3(BJ), rev-vdW-DF2 and RPBE are such single points on r²SCAN+rVV10's structures, and not those methods' own minima or saddles. RPBE has no dispersion term, so can put a state that dispersion binds, as it does a large adsorbed molecule, far too high.", "search": "Each changed surface was searched with the potential PET-MAD-S 1.6, learned from r²SCAN without spin, with D3(BJ) added, in 144 to 480 relaxations from random starts, short hot dynamics, ligands placed anew and hops of anions. The lowest forms were then annealed and ranked again by a second learned potential, for further starts. Only forms in which every ligand is whole and bonded to the reacting atom, and no other metal atom has moved by over 1.6 Å, were counted. Those counts include a deeper search, from new starts and with more moves of anions, for the surface without its Cu atom and 2 Cl. The vacancy was also searched without the limit on moves, which gained 0.1 eV at most. Molecules' shapes and spins were searched with the learned potential OrbMol-v2. DFT relaxed the lowest one or few of each, and its own lowest is given. A lower form may exist.", "crystal": "The bulk crystal is CuCl₂ in the space group C2/m, relaxed in r²SCAN+rVV10, with a 7×7×4 mesh of k-points. It starts as a ferromagnet, and its largest moment in μB ends at 0.7 in HSE06-D3(BJ), 0.5 in RPBE, 0.5 in rev-vdW-DF2 and 0.6 in r²SCAN+rVV10."}, "known_errors": ["This sort missed our check against the temperatures at which chlorosilanes and TiCl₄ begin to etch fluoride powders, which tests only an order. Over 17 cases, the energy of an atom's whole removal from one flat face in r²SCAN+rVV10 put 28 of 38 like pairs (74%) in the measured order, where the mark was 75% and chance gives 50%. Those cases rest on seven slabs, and no other ligand or sort of surface was tested.", "A search with twice the effort and another seed led DFT to a form of one of the changed surfaces over 0.1 eV lower in 11 of 46 repeated cases (by up to 1.33 eV). Those repeats were made without any deeper search. On halides, slabs with 1.5 to 2.1 times the atoms changed 12 cases' energies by 0.076 eV on average (2.1% of their mean size), and by at most 0.22. VASP, on the same structures and where it found the same total moments, changed 26 cases' energies by 0.035 eV on average (1.3% of their mean size), and by at most 0.18. A finer k-mesh changed 24 cases' energies by 0.007 eV on average (0.2% of their mean size), and by at most 0.08.", "With two or more ligands on the atom, one search alone can miss a far lower form. ", "Molecules and crystals passed our check of the changes between like cases, against measured or tabulated enthalpies, which include the vibrations that these energies lack. r²SCAN+rVV10's mean errors, with their shares of the enthalpies' mean size, were 0.17 eV (5%) for 19 sublimations of halides, 0.10 eV (9%) for 13 gaseous dimers and adducts, 0.31 eV (33%) for 9 gas reactions that each exchange two to four F for Cl (half of it from InF₃ alone) and 0.33 eV (35%) for 4 reactions that form gaseous acetylacetonates. In the first two groups its values mostly lie above the enthalpies. On r²SCAN+rVV10's structures the four shares were 4, 8, 50 and 52% in HSE06-D3(BJ); 11, 10, 39 and 46% in rev-vdW-DF2; 43, 42, 41 and 53% in RPBE; 4, 5, 35 and 24% in ωB97M-V.", "Energies are electronic ones, extrapolated to no smearing, with no zero-point, thermal or entropy terms and no spin–orbit coupling. They hold for this slab and coverage, and the slab's size wasn't varied for this case.", "These are differences between minima. No barrier was calculated, nor any decomposition of the ligands, and each gas is the one written molecule, though some would condense or form larger ones."], "values": [{"quantity": "energy to take up the last ligand from its acid", "definition": "[the starting surface] + HNMe₂ → [the surface with 1 NMe₂ on its Cu atom and 1 Cl fewer] + HCl", "eV": {"r²SCAN+rVV10": 0.82, "HSE06-D3(BJ)": 1.01, "rev-vdW-DF2": 0.68, "RPBE": 1.31}, "agreement": "The 3 methods with dispersion agree on the sign, and span 0.33 eV, or 40% of r²SCAN+rVV10's value. RPBE, without dispersion, has the same sign as r²SCAN+rVV10."}, {"quantity": "energy for the atom to leave with its ligands", "definition": "[the surface with 1 NMe₂ on its Cu atom and 1 Cl fewer] → [the surface without its Cu atom and 2 Cl] + CuCl(NMe₂)", "eV": {"r²SCAN+rVV10": 2.74, "HSE06-D3(BJ)": 2.8, "rev-vdW-DF2": 2.08, "RPBE": 0.02}, "agreement": "The 3 methods with dispersion agree on the sign, and span 0.72 eV, or 26% of r²SCAN+rVV10's value."}, {"quantity": "energy for the atom to leave as its plain halide", "definition": "[the starting surface] → [the surface without its Cu atom and 2 Cl] + CuCl₂", "eV": {"r²SCAN+rVV10": 3.57, "HSE06-D3(BJ)": 3.71, "rev-vdW-DF2": 2.79, "RPBE": 1.26}, "agreement": "The 3 methods with dispersion agree on the sign, and span 0.92 eV, or 26% of r²SCAN+rVV10's value. RPBE, without dispersion, has the same sign as r²SCAN+rVV10."}, {"quantity": "energy of the whole removal from this site", "definition": "[the starting surface] + HNMe₂ → [the surface without its Cu atom and 2 Cl] + CuCl(NMe₂) + HCl", "eV": {"r²SCAN+rVV10": 3.56, "HSE06-D3(BJ)": 3.81, "rev-vdW-DF2": 2.76, "RPBE": 1.33}, "agreement": "The 3 methods with dispersion agree on the sign, and span 1.05 eV, or 29% of r²SCAN+rVV10's value. RPBE, without dispersion, has the same sign as r²SCAN+rVV10."}, {"quantity": "energy of the whole removal from the bulk crystal", "definition": "[one Cu atom's share of the bulk crystal] + HNMe₂ → CuCl(NMe₂) + HCl", "eV": {"r²SCAN+rVV10": 2.01, "HSE06-D3(BJ)": 2.21, "rev-vdW-DF2": 1.53, "RPBE": 0.6}, "agreement": "The 3 methods with dispersion agree on the sign, and span 0.68 eV, or 34% of r²SCAN+rVV10's value. RPBE, without dispersion, has the same sign as r²SCAN+rVV10."}], "notes": ["In 4 of the slabs the program warned of a lower magnetic state than the order that is kept.", "In RPBE and rev-vdW-DF2 a slab has next to no gap where r²SCAN+rVV10 gives it one, so those values are less sure.", "HSE06-D3(BJ)'s values are less sure, since the program warned of the surface without its Cu atom and 2 Cl (lower energy magnetic state).", "rev-vdW-DF2's values are less sure, since the program warned of the starting surface, the surface with 1 NMe₂ on its Cu atom and 1 Cl fewer, the surface without its Cu atom and 2 Cl and CuCl₂ (lower energy magnetic state, fractionally occupied shell).", "RPBE's values are less sure, since the program warned of the starting surface, the surface with 1 NMe₂ on its Cu atom and 1 Cl fewer, the surface without its Cu atom and 2 Cl and CuCl₂ (lower energy magnetic state, changed orbitals)."], "states": {"about": "All of these are r²SCAN+rVV10's, unless a key names another method. An atom's number is its place in the cell, and a bonded neighbour is any atom within about 1.3 times the sum of the covalent radii. Atoms' moments are Hirshfeld's. A slab's gap and edges are those of the whole thin slab at its k-points, surface states and underside included, so they aren't the material's own. Where a molecule has no bound empty level, its LUMO is a state of its box. The dipole is the whole cell's, and is positive where its positive end is on top. Numbers differ from state to state. Positions are those of the reacting atom, its ligands and their bonded neighbours, or of the atoms around a vacancy, with the vacuum along +z.", "each": [{"state": "the starting surface", "formula": "Cu₃₀Cl₆₀", "bonded_neighbours_Å": {"Cu22": "Cl46 2.28, Cl54 2.28, Cl73 2.28, Cl81 2.28"}, "bonds_that_tie_it_to_the_surface_Å": {"Cu22": [2.28, 2.28, 2.28, 2.28]}, "bader_charges_e": {"Cu22": 1.01}, "moments_muB": {"cell": 30.0, "Cu22": 0.58, "sizes on the other Cu": "0.58 to 0.58"}, "gap_eV": {"r²SCAN+rVV10": 0.87, "HSE06-D3(BJ)": 2.53}, "band_edges_from_the_vacuum_eV": {"r²SCAN+rVV10": {"highest_filled": -7.12, "lowest_empty": -6.25}, "HSE06-D3(BJ)": {"highest_filled": -7.99, "lowest_empty": -5.46}}, "dipole_e_Å": 0.0, "positions_Å": "Cu22 5.84 7.99 13.11; Cl46 7.50 8.77 11.75; Cl54 5.40 6.21 11.75; Cl73 6.27 9.77 14.47; Cl81 4.18 7.21 14.47"}, {"state": "the surface with 1 NMe₂ on its Cu atom and 1 Cl fewer", "formula": "Cu₃₀C₂H₆NCl₅₉", "other_starts_relaxed_by_dft_lie_higher_by_eV": [0.34, 0.73], "bonded_neighbours_Å": {"Cu22": "N90 2.00, Cl54 2.28, Cl73 2.30, Cl46 2.39"}, "bonds_that_tie_it_to_the_surface_Å": {"Cu22": [2.28, 2.3, 2.39]}, "ligands'_bonds_to_metal_atoms_Å": ["NMe₂: N90–Cu22 2.00, N90–Cu25 2.00"], "rise_from_its_starting_place_Å": 0.43, "bader_charges_e": {"Cu22": 0.98, "N90": -1.06, "sum over the ligands": -0.24}, "moments_muB": {"cell": 30.0, "Cu22": 0.55, "N90": 0.32, "sizes on the other Cu": "0.55 to 0.58"}, "gap_eV": {"r²SCAN+rVV10": 0.38, "HSE06-D3(BJ)": 1.99}, "band_edges_from_the_vacuum_eV": {"r²SCAN+rVV10": {"highest_filled": -6.33, "lowest_empty": -5.94}, "HSE06-D3(BJ)": {"highest_filled": -7.15, "lowest_empty": -5.16}}, "dipole_e_Å": 0.39, "positions_Å": "Cu22 5.99 7.70 13.54; Cu25 4.07 5.35 13.53; Cl46 7.46 8.71 11.94; Cl54 5.48 6.16 11.94; Cl73 6.24 9.70 14.65; N90 4.71 6.79 14.77; C91 3.60 7.70 15.02; C92 5.22 6.37 16.07; H93 3.20 8.03 14.06; H94 3.92 8.58 15.58; H95 2.80 7.20 15.57; H96 6.06 5.68 15.98; H97 4.42 5.87 16.64; H98 5.55 7.25 16.64"}, {"state": "HNMe₂", "formula": "C₂H₇N", "bonded_neighbours_Å": {"H1": "N2 1.01"}, "bader_charges_e": {"H1": 0.34, "N2": -1.03}}, {"state": "HCl", "formula": "HCl", "bonded_neighbours_Å": {"H1": "Cl2 1.28"}, "bader_charges_e": {"H1": 0.29, "Cl2": -0.29}}, {"state": "the surface without its Cu atom and 2 Cl", "formula": "Cu₂₉Cl₅₈", "other_starts_relaxed_by_dft_lie_higher_by_eV": [0.18, 0.59], "bonded_neighbours_Å": {"Cl53": "Cu24 2.13, Cu10 2.65", "Cl45": "Cu18 2.13, Cu6 2.65", "Cu24": "Cl53 2.13, Cl84 2.23, Cl61 2.26, Cl81 2.55", "Cu18": "Cl45 2.13, Cl69 2.23, Cl39 2.26, Cl70 2.55", "Cu10": "Cl54 2.27, Cl51 2.28, Cl62 2.29, Cl59 2.32, Cl53 2.65", "Cu6": "Cl54 2.27, Cl51 2.28, Cl46 2.29, Cl43 2.32, Cl45 2.65"}, "moments_muB": {"cell": 29.0, "sizes on the other Cu": "0.57 to 0.59"}, "gap_eV": {"r²SCAN+rVV10": 0.5, "HSE06-D3(BJ)": 2.05}, "dipole_e_Å": 0.07, "positions_Å": "Cu6 9.26 7.32 13.03; Cu10 7.19 4.78 13.03; Cu18 7.91 10.75 12.78; Cu24 3.55 5.42 12.78; Cl45 7.45 8.87 11.88; Cl53 5.30 6.25 11.88"}, {"state": "CuCl(NMe₂)", "formula": "CuC₂H₆NCl", "bonded_neighbours_Å": {"Cu1": "N3 1.78, Cl2 2.04"}, "bader_charges_e": {"Cu1": 0.69, "Cl2": -0.6, "N3": -0.99}, "moments_muB": {"molecule": 1.0, "N3": 0.48, "Cu1": 0.28}, "homo_lumo_gap_eV": {"r²SCAN+rVV10": 1.68, "HSE06-D3(BJ)": 2.91}, "positions_Å": "Cu1 9.91 7.59 7.33; Cl2 11.45 6.34 6.82; N3 8.57 8.68 7.77; C4 7.26 8.62 7.16; C5 8.67 9.71 8.77; H6 7.03 9.58 6.68; H7 6.49 8.45 7.92; H8 7.22 7.83 6.42; H9 8.47 10.69 8.33; H10 9.67 9.72 9.22; H11 7.93 9.56 9.56"}, {"state": "CuCl₂", "formula": "CuCl₂", "bonded_neighbours_Å": {"Cu1": "Cl2 2.03, Cl3 2.03"}, "bader_charges_e": {"Cu1": 0.87, "Cl3": -0.43}, "moments_muB": {"molecule": 1.0, "Cu1": 0.49, "Cl2": 0.26, "Cl3": 0.26}}]}, "run_times": ["r²SCAN+rVV10 relaxation in our DFT code, with the learned potential PET-MAD choosing the steps, 11 runs (87 to 98 atoms): 189 to 645 s each on 16 vCPUs (AMD EPYC, Intel Xeon).", "r²SCAN+rVV10 single point in our DFT code, with a search for lower electronic states, 11 runs (87 to 98 atoms): 120 to 430 s each on 16 vCPUs (AMD EPYC, AMD EPYC 9755, Intel Xeon).", "search for low forms with the learned potential PET-MAD and D3(BJ), 5 runs (87 to 98 atoms): 716 to 1,837 s each on 16 vCPUs (AMD EPYC, Intel Xeon).", "search for low forms with the learned potential PET-MAD and D3(BJ) (90 atoms): 885 s on 32 vCPUs (Intel Xeon).", "rev-vdW-DF2 single point in our DFT code, with a search for lower electronic states, 4 runs (87 to 98 atoms): 92 to 170 s each on 16 vCPUs (AMD EPYC).", "RPBE single point in our DFT code, with a search for lower electronic states, 4 runs (87 to 98 atoms): 75 to 160 s each on 16 vCPUs (AMD EPYC, Intel Xeon 6975P-C).", "HSE06-D3(BJ) single point in our DFT code, with a search for lower electronic states, 3 runs (87 to 90 atoms): 19 to 24 s each on one H200.", "anneals by molecular dynamics, and relaxations with a learned potential, and not DFT, 3 runs (87 to 98 atoms): 73 to 106 s each on one shared H100.", "HSE06-D3(BJ) single point in our DFT code, with a search for lower electronic states (98 atoms): 1,444 s on 16 vCPUs (Intel Xeon Platinum 8488C).", "search for a molecule's low forms with the learned potential OrbMol-v2, 4 runs (2 to 11 atoms): 9 to 22 s each on 8 vCPUs (AMD EPYC).", "r²SCAN+rVV10 relaxation of a molecule in our DFT code, with the learned potential OrbMol-v2 choosing the steps, 4 runs (2 to 11 atoms): 13 to 200 s each on 16 vCPUs (AMD EPYC, Intel Xeon).", "r²SCAN+rVV10 single point of a molecule in our DFT code, with a search for lower electronic states, 3 runs (2 to 10 atoms): 37 to 78 s each on 8 vCPUs (AMD EPYC).", "rev-vdW-DF2 single point of a molecule in our DFT code, with a search for lower electronic states, 3 runs (2 to 10 atoms): 21 to 66 s each on 8 vCPUs (AMD EPYC).", "RPBE single point of a molecule in our DFT code, with a search for lower electronic states, 3 runs (2 to 10 atoms): 9 to 74 s each on 8 vCPUs (AMD EPYC).", "HSE06-D3(BJ) single point of a molecule in our DFT code, with a search for lower electronic states, 2 runs (2 to 10 atoms): 17 to 29 s each on 8 vCPUs (AMD EPYC).", "ωB97M-V single point of a molecule in our DFT code, with a search for lower electronic states, 2 runs (2 to 10 atoms): 60 to 83 s each on 8 vCPUs (AMD EPYC).", "r²SCAN+rVV10 single point of a molecule in our DFT code, with a search for lower electronic states (11 atoms): 100 s on 16 vCPUs (Intel Xeon 6975P-C).", "rev-vdW-DF2 single point of a molecule in our DFT code, with a search for lower electronic states (11 atoms): 109 s on 16 vCPUs (Intel Xeon).", "RPBE single point of a molecule in our DFT code, with a search for lower electronic states (11 atoms): 30 s on 16 vCPUs (AMD EPYC).", "HSE06-D3(BJ) single point of a molecule in our DFT code, with a search for lower electronic states (11 atoms): 62 s on 16 vCPUs (Intel Xeon 6975P-C).", "ωB97M-V single point of a molecule in our DFT code, with a search for lower electronic states (11 atoms): 210 s on 16 vCPUs (Intel Xeon 6975P-C).", "HSE06-D3(BJ) single point of a molecule in our DFT code, with a search for lower electronic states (3 atoms): 17 s on one H200.", "ωB97M-V single point of a molecule in our DFT code, with a search for lower electronic states (3 atoms): 19 s on one H200.", "r²SCAN+rVV10 single point of the bulk crystal in our DFT code, with a search for lower electronic states (3 atoms): 8 s on 16 vCPUs (AMD EPYC).", "rev-vdW-DF2 single point of the bulk crystal in our DFT code, with a search for lower electronic states (3 atoms): 7 s on 16 vCPUs (AMD EPYC).", "RPBE single point of the bulk crystal in our DFT code, with a search for lower electronic states (3 atoms): 7 s on 16 vCPUs (AMD EPYC).", "HSE06-D3(BJ) single point of the bulk crystal in our DFT code, with a search for lower electronic states (3 atoms): 12 s on one H100."]}